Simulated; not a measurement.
{"formula": "La4Au3O4Cl", "space_group": "Amm2", "property": "band gap", "method": {"name": "HSE06, without phonons or spin–orbit coupling, but for the values that name the coupling", "program": "dft", "known_error": "In our tests on 150 semiconductors to which it gave 1 to 4 eV, HSE06 missed the measured gap by 0.3 eV on average, and was up to about 1 eV too narrow in ionic ones."}, "notes": ["HSE06's band edges were sought on its k-mesh, at points where the ground state's bands lie at or near their edges, and where its own levels pointed to a narrower gap. So a place that symmetry doesn't fix is usually taken from those bands, and is only rough.", "The change that spin–orbit coupling makes to the gap is from HSE06 made self-consistent with it.", "In our tests on 16 gaps under 4 eV, HSE06 with the coupling was 0.2 eV narrower than measured on average, and it can be 1 eV narrower in an ionic crystal.", "Coordinates of k are in the reciprocal axes of the conventional cell."], "structure": {"cell": {"a": 4.101, "b": 8.195, "c": 14.738}, "sites": [["La", "2a", 0, 0, 0], ["La", "2a", 0, 0, 0.4864], ["La", "4e", 0.5, 0.2452, 0.6577], ["Au", "2a", 0, 0, 0.7812], ["Au", "4e", 0.5, 0.2119, 0.8761], ["O", "2b", 0.5, 0, 0.0813], ["O", "2b", 0.5, 0, 0.5695], ["O", "4d", 0, 0.2441, 0.576], ["Cl", "2a", 0, 0, 0.2592]], "relaxed_in": "r²SCAN", "starting_structure": "a calculated one, made by putting other elements into a structure from the Materials Project or the Crystallography Open Database and relaxing it with the learned potential PET-OMat"}, "values": {"band_gap_eV": 1.47, "gap_type": "indirect", "valence_top_at": "near k = (0.01, 0.29, 0)", "conduction_bottom_at": "near k = (0.5, 0.41, 0)", "least_direct_gap_eV": 2.02, "least_direct_gap_at": "zone-boundary point k = (0.5, 0, 1)", "band_gap_with_spin_orbit_eV": 1.35, "least_direct_gap_with_spin_orbit_eV": 1.93}, "ground_state": {"method": "r²SCAN", "program": "dft", "energy_above_hull_meV_per_atom": 30, "band_gap_eV": 1.41, "band_gap_with_spin_orbit_eV": 1.29, "magnetic_order": "none"}, "run_times": {"this_property": ["HSE06 single point with band energies, 2 runs (12 atoms): 10 s (16 k-points, bands at 3 k-points) and 49 s (64 k-points, bands at 5 k-points) on 16 vCPUs.", "HSE06+SOC single point with band energies (12 atoms, 16 k-points, bands at 3 k-points): 85 s on 16 vCPUs (AMD EPYC).", "Together these used 38 vCPU-minutes."]}}